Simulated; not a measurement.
{"material": "amorphous SiO₂/largely crystalline HfO₂ with an oxide layer of 50% Tb and 50% Tm", "family": "dipole layers between amorphous silica and largely crystalline hafnia", "design": {"dopant": "Tb", "codopant": "Tm", "share": 50}, "added_cations_1e14_per_cm2": {"Tb": 3.63, "Tm": 3.63}, "method": "Learned potentials made this structure. NEP89 quenched the two films, and PET-MAD relaxed them, and then, with every mass set to 25 u, melted the middle of the stack at 5000 K, held it at 3200 K for 4.5 ps, cooled it to 1400 K in 9 ps and then to 100 K, and relaxed it. r²SCAN in our DFT code at 500 eV (PAW, Γ point, dipole correction) then relaxed it for up to 12 steps, towards 0.12 eV/Å. Atoms tagged 0 stayed where the potentials put them, and those tagged 2 moved as one body. The undoped stacks' and crystalline oxides' values were calculated beforehand in our DFT code, with the same PAW files. A threshold shift is the vacuum step of a blank, which is the same stack with a layer of HfO₂, less this stack's. The learned potential is poor for open 4f shells, so it melted Y in place of Tb, and only the DFT relaxation tells the two apart. There Tb is trivalent, with its 4f electrons held in the core, so their levels are left out of the gap. The learned potential is poor for open 4f shells, so it melted Lu in place of Tm, and only the DFT relaxation tells the two apart. There Tm is trivalent, with its 4f electrons held in the core, so their levels are left out of the gap.", "check_against_measurements": "This method missed its check: for six elements, differences between mean shifts were 0.32 V off, where 0.25 was allowed and predicting no change gives 0.44. That supports a large change's direction, and not its size. The other quantities are unchecked. No measured shift was compared for Tb. No measured shift was compared for Tm.", "limits": "There is no silicon channel, gate metal or fixed charge, and the layer was put at the interface by hand. The potentials have no explicit long-range electrostatics. PET-MAD's energies favour large dipoles more than r²SCAN's do, so it probably exaggerates differences between layers. The slab's free faces can set its gap. The melt's height is fixed by an assumed volume for each oxide, which the added thickness mostly repeats.", "note": "This is one small glass. Its step scatters from glass to glass by 0.6 to 1.2 V, depending on the layer, so only the mean of many is a prediction. A state's shares are as our DFT code divides it among the atoms, and another division would give other shares.", "caution": "Some of these results are doubtful; see the notes after them.", "zero_of_the_shifts": "The blank only adds HfO₂ to HfO₂, which should shift nothing, yet its vacuum step lies 0.26 ± 0.05 V from that of the stack with no layer, for an unknown cause. So the zero of these shifts is unsure by about that much, and those from the blank were mostly more negative than the measured ones.", "threshold_shift_of_all_cells_V": {"mean": -0.295, "standard_error": 0.077, "cells": 128, "mean_from_the_stack_with_no_layer": -0.03}, "r2SCAN": {"vacuum_step_hafnia_less_silica_eV": -1.081, "slab_gap_eV": 3.842, "highest_filled_state_shares": {"O": 0.94, "Si": 0.0, "Hf": 0.05, "Tb": 0.0, "Tm": 0.0}, "lowest_empty_state_shares": {"O": 0.53, "Si": 0.0, "Hf": 0.47, "Tb": 0.0, "Tm": 0.0}, "threshold_shift_V": -0.594, "largest_force_left_eV_per_angstrom": 0.11, "dopants": {"Tb": {"effective_coordination_number": 4.97, "oxygen_bond_angstrom": 2.25, "share_of_its_oxygens_on_Si": 0.63, "share_of_its_oxygens_on_Hf": 0.58}, "Tm": {"effective_coordination_number": 5.5, "oxygen_bond_angstrom": 2.231, "share_of_its_oxygens_on_Si": 0.32, "share_of_its_oxygens_on_Hf": 0.74}}, "Si_O_Si_bridges": 39, "oxygens_on_one_Si": 18, "O_O_bonds": 0}, "structure_from_the_learned_potentials": {"cell_angstrom": [10.5, 10.5, 30.0], "elements": "O O O Si O O O Si Si Si O O O O Si O O O O O O O O O O Si Si O O O Si Si O Si O O Si O O O Si Si Si O Si O O Si O O O O O O O O Si O Si O O Si Si O Si O Si Si O Si O O O Hf O O Hf O O Hf O O O Hf O O Hf Hf Hf O O Hf Hf O O O Hf Hf O O O O O O O Hf O Hf Hf Hf O O O O O O O Hf O O Hf O O Hf O Hf O O O Hf Hf O Hf O O O O O O O O Hf Hf O O O Tb Tb O O O Tm Tb O O O Tm Tm O O Tm Tb O O", "tags": "10011101101011011000001010011010111000100000101001110010001011000011011122122111111212222111221121222212211112121222111122112111111121211222212111111111111111111111", "positions_angstrom": [[6.246, 9.695, 12.613], [8.244, 7.063, 5.476], [1.873, 1.411, 7.295], [3.274, 4.375, 12.337], [10.023, 6.276, 11.207], [2.182, 6.292, 10.514], [1.326, 9.439, 7.564], [8.395, 6.19, 11.368], [0.1, 2.953, 9.744], [7.905, 9.722, 8.772], [4.836, 0.63, 14.438], [9.821, 8.393, 6.754], [7.81, 7.705, 11.792], [10.288, 1.97, 11.013], [4.308, 3.884, 6.685], [3.224, 3.48, 13.674], [3.901, 3.85, 10.945], [9.495, 9.501, 9.101], [7.973, 9.884, 5.561], [5.726, 4.216, 5.961], [7.394, 2.097, 5.828], [3.8, 10.243, 7.79], [8.716, 10.332, 11.924], [7.485, 3.846, 7.878], [7.698, 5.884, 9.891], [7.238, 3.66, 6.265], [0.405, 1.994, 7.045], [0.755, 10.062, 11.828], [10.299, 3.797, 15.018], [1.698, 5.361, 8.031], [6.808, 5.785, 16.2], [2.68, 9.256, 8.412], [1.708, 3.357, 9.615], [2.387, 10.028, 11.579], [7.398, 1.45, 13.853], [7.784, 0.582, 7.891], [1.443, 4.853, 6.501], [3.001, 4.612, 5.99], [3.986, 5.764, 12.723], [8.394, 4.509, 5.486], [8.338, 4.94, 8.736], [3.43, 1.327, 7.685], [1.965, 6.646, 8.97], [0.536, 7.417, 9.028], [7.51, 9.301, 11.613], [4.382, 4.26, 8.288], [9.512, 4.161, 9.668], [0.031, 8.687, 8.157], [7.431, 8.528, 7.733], [2.556, 9.607, 10.008], [1.572, 4.594, 12.218], [1.222, 6.898, 13.01], [0.649, 3.451, 6.408], [0.347, 5.81, 5.698], [7.026, 9.637, 10.103], [4.195, 2.248, 6.598], [9.213, 5.822, 6.013], [9.158, 5.789, 7.64], [0.141, 2.698, 16.184], [9.852, 1.128, 6.164], [1.523, 4.238, 19.499], [10.119, 0.697, 12.031], [8.248, 0.815, 6.337], [3.086, 7.684, 8.352], [8.273, 8.459, 6.318], [10.147, 2.132, 8.44], [1.041, 6.071, 11.672], [3.397, 3.427, 9.482], [3.798, 1.894, 9.157], [6.281, 0.266, 13.932], [2.93, 8.894, 12.664], [8.078, 5.066, 12.455], [9.21, 1.115, 22.248], [5.286, 9.952, 22.949], [0.186, 3.409, 17.66], [4.012, 2.809, 24.146], [5.485, 6.272, 22.636], [6.868, 7.82, 18.97], [5.622, 9.824, 20.782], [3.013, 5.285, 20.309], [10.098, 6.244, 18.668], [4.011, 4.157, 18.942], [10.08, 9.142, 14.242], [2.906, 7.835, 23.893], [8.728, 2.114, 19.177], [1.118, 4.485, 22.453], [5.379, 2.739, 22.606], [7.84, 1.072, 23.784], [0.448, 6.481, 22.436], [5.98, 2.669, 20.292], [2.726, 4.873, 16.522], [6.882, 0.763, 20.09], [2.666, 4.488, 23.756], [3.467, 9.79, 24.341], [9.176, 3.973, 21.819], [5.089, 6.024, 20.48], [0.047, 2.683, 22.713], [1.904, 0.839, 19.972], [6.085, 8.22, 23.438], [6.934, 6.06, 24.133], [3.872, 4.392, 22.11], [6.4, 4.458, 22.229], [1.733, 2.317, 16.013], [8.8, 9.593, 23.746], [1.211, 8.43, 22.983], [1.428, 8.449, 14.321], [9.561, 7.848, 21.648], [6.042, 4.53, 19.482], [9.946, 7.465, 17.022], [8.061, 7.694, 23.308], [5.926, 5.348, 17.539], [9.208, 2.742, 24.266], [4.563, 8.733, 17.421], [1.535, 2.818, 24.318], [1.636, 6.244, 24.197], [1.19, 0.826, 22.778], [1.431, 8.345, 17.356], [8.448, 7.109, 19.87], [5.732, 6.841, 15.478], [2.943, 9.492, 19.416], [10.297, 9.922, 22.184], [3.939, 7.862, 22.234], [0.893, 9.685, 20.604], [9.79, 3.685, 19.626], [6.223, 0.129, 24.524], [2.377, 3.414, 17.845], [7.087, 0.166, 18.184], [0.777, 0.468, 18.372], [8.026, 5.021, 19.569], [1.369, 8.11, 19.354], [9.271, 0.115, 18.439], [0.452, 6.842, 15.453], [7.972, 4.386, 23.631], [2.183, 10.132, 15.168], [6.503, 1.011, 22.219], [1.509, 6.635, 20.778], [8.582, 10.226, 20.348], [6.733, 2.825, 24.114], [9.364, 6.118, 23.644], [3.889, 1.013, 22.27], [4.091, 6.1, 24.155], [9.006, 0.085, 14.882], [2.765, 1.208, 23.917], [0.586, 2.248, 20.65], [7.078, 9.781, 14.985], [10.062, 1.351, 13.517], [6.733, 8.822, 16.964], [4.595, 7.566, 13.52], [9.547, 1.494, 16.257], [9.055, 9.428, 16.7], [7.283, 4.528, 15.362], [3.914, 6.631, 16.873], [1.632, 5.181, 14.654], [9.764, 8.57, 18.909], [3.064, 1.571, 18.466], [3.133, 6.845, 18.943], [2.932, 1.393, 14.077], [4.78, 8.23, 19.695], [7.267, 6.987, 21.599], [8.028, 6.824, 16.61], [2.757, 10.102, 17.232], [8.38, 3.519, 13.889], [3.074, 7.288, 15.001], [2.912, 0.959, 12.04]]}, "structure_after_r2SCAN": {"cell_angstrom": [10.5, 10.5, 30.0], "elements": "O O O Si O O O Si Si Si O O O O Si O O O O O O O O O O Si Si O O O Si Si O Si O O Si O O O Si Si Si O Si O O Si O O O O O O O O Si O Si O O Si Si O Si O Si Si O Si O O O Hf O O Hf O O Hf O O O Hf O O Hf Hf Hf O O Hf Hf O O O Hf Hf O O O O O O O Hf O Hf Hf Hf O O O O O O O Hf O O Hf O O Hf O Hf O O O Hf Hf O Hf O O O O O O O O Hf Hf O O O Tb Tb O O O Tm Tb O O O Tm Tm O O Tm Tb O O", "tags": "10011101101011011000001010011010111000100000101001110010001011000011011122122111111212222111221121222212211112121222111122112111111121211222212111111111111111111111", "positions_angstrom": [[6.353, 9.809, 12.641], [8.244, 7.063, 5.476], [1.873, 1.411, 7.295], [3.367, 4.514, 12.317], [10.057, 6.287, 11.246], [2.196, 6.342, 10.516], [1.326, 9.439, 7.564], [8.424, 6.252, 11.366], [0.116, 2.974, 9.73], [7.905, 9.722, 8.772], [4.954, 0.814, 14.376], [9.821, 8.393, 6.754], [7.873, 7.783, 11.77], [10.324, 2.011, 11.008], [4.308, 3.884, 6.685], [3.39, 3.632, 13.657], [3.93, 3.925, 10.919], [9.495, 9.501, 9.101], [7.973, 9.884, 5.561], [5.726, 4.216, 5.961], [7.394, 2.097, 5.828], [3.8, 10.243, 7.79], [8.808, 10.393, 11.964], [7.485, 3.846, 7.878], [7.731, 5.912, 9.89], [7.238, 3.66, 6.265], [0.405, 1.994, 7.045], [0.824, 10.113, 11.84], [10.471, 3.988, 15.002], [1.698, 5.361, 8.031], [6.953, 6.117, 16.218], [2.68, 9.256, 8.412], [1.723, 3.376, 9.61], [2.45, 10.107, 11.558], [7.516, 1.642, 13.808], [7.784, 0.582, 7.891], [1.443, 4.853, 6.501], [3.001, 4.612, 5.99], [4.078, 5.914, 12.655], [8.394, 4.509, 5.486], [8.338, 4.94, 8.736], [3.43, 1.327, 7.685], [1.965, 6.646, 8.97], [0.536, 7.417, 9.028], [7.594, 9.383, 11.634], [4.382, 4.26, 8.288], [9.526, 4.176, 9.65], [0.031, 8.687, 8.157], [7.431, 8.528, 7.733], [2.571, 9.644, 9.996], [1.662, 4.714, 12.27], [1.265, 7.048, 13.011], [0.649, 3.451, 6.408], [0.347, 5.81, 5.698], [7.071, 9.704, 10.131], [4.195, 2.248, 6.598], [9.213, 5.822, 6.013], [9.158, 5.789, 7.64], [0.317, 2.926, 16.202], [9.852, 1.128, 6.164], [1.646, 4.679, 19.467], [10.207, 0.765, 12.05], [8.248, 0.815, 6.337], [3.086, 7.684, 8.352], [8.273, 8.459, 6.318], [10.147, 2.132, 8.44], [1.085, 6.164, 11.708], [3.409, 3.432, 9.486], [3.798, 1.894, 9.157], [6.415, 0.448, 13.912], [3.036, 9.007, 12.64], [8.049, 5.172, 12.472], [9.355, 1.559, 22.257], [5.431, 10.396, 22.958], [0.36, 3.704, 17.644], [4.157, 3.253, 24.156], [5.63, 6.716, 22.645], [7.024, 8.204, 19.012], [5.772, 10.254, 20.788], [3.129, 5.698, 20.315], [10.203, 6.567, 18.644], [4.145, 4.554, 18.98], [10.195, 9.278, 14.383], [3.051, 8.279, 23.902], [8.878, 2.507, 19.188], [1.263, 4.929, 22.462], [5.524, 3.183, 22.615], [7.984, 1.516, 23.793], [0.593, 6.925, 22.445], [6.127, 3.089, 20.311], [2.947, 5.13, 16.512], [7.05, 1.193, 20.105], [2.81, 4.932, 23.765], [3.612, 10.234, 24.35], [9.33, 4.412, 21.819], [5.21, 6.455, 20.492], [0.192, 3.127, 22.722], [2.054, 1.225, 20.0], [6.23, 8.664, 23.447], [7.079, 6.504, 24.143], [4.017, 4.836, 22.12], [6.545, 4.902, 22.238], [1.906, 2.511, 16.048], [8.945, 10.037, 23.756], [1.356, 8.874, 22.992], [1.562, 8.604, 14.331], [9.697, 8.283, 21.674], [6.172, 4.952, 19.52], [10.094, 7.784, 17.021], [8.206, 8.138, 23.317], [6.054, 5.756, 17.568], [9.353, 3.186, 24.275], [4.688, 9.076, 17.42], [1.68, 3.262, 24.327], [1.781, 6.687, 24.206], [1.335, 1.27, 22.787], [1.564, 8.712, 17.341], [8.596, 7.498, 19.904], [5.869, 7.12, 15.442], [3.087, 9.89, 19.402], [10.442, 10.366, 22.194], [4.084, 8.306, 22.244], [1.042, 10.091, 20.625], [9.94, 4.095, 19.6], [6.368, 0.573, 24.533], [2.535, 3.766, 17.883], [7.246, 0.535, 18.213], [0.933, 0.806, 18.381], [8.152, 5.42, 19.604], [1.521, 8.525, 19.351], [9.421, 0.467, 18.466], [0.647, 7.034, 15.534], [8.117, 4.83, 23.64], [2.32, 10.314, 15.126], [6.648, 1.455, 22.229], [1.651, 7.078, 20.79], [8.746, 10.628, 20.374], [6.878, 3.268, 24.123], [9.509, 6.562, 23.653], [4.034, 1.457, 22.279], [4.236, 6.544, 24.164], [9.154, 0.283, 14.921], [2.91, 1.652, 23.926], [0.749, 2.666, 20.638], [7.226, 10.008, 14.985], [10.228, 1.439, 13.521], [6.858, 9.157, 17.002], [4.744, 7.726, 13.472], [9.686, 1.757, 16.259], [9.18, 9.741, 16.766], [7.431, 4.814, 15.448], [4.058, 6.946, 16.886], [1.794, 5.365, 14.666], [9.931, 8.911, 18.945], [3.22, 1.95, 18.518], [3.26, 7.24, 18.942], [3.018, 1.552, 14.008], [4.924, 8.636, 19.718], [7.402, 7.417, 21.612], [8.16, 7.169, 16.603], [2.86, 10.489, 17.217], [8.462, 3.712, 13.975], [3.213, 7.466, 14.962], [2.965, 1.056, 11.975]]}, "notes_on_the_results": {"known_limit": "Where our DFT code holds a lanthanide's 4f shell in the core, it uses pslibrary's PAW files with an added f projector. That projector was set by agreement with VASP, so a repeat in VASP isn't wholly independent. "}, "run_times": ["melt and quench of 2 cells with the learned potential PET-MAD, 64 runs (164 atoms): 1,967 to 5,433 s each on 4 vCPUs (AMD EPYC, Intel Xeon).", "r²SCAN relaxation in our DFT code, 128 runs (164 atoms): 155 to 978 s each on 16 vCPUs (AMD EPYC, Intel Xeon).", "HSE06 single point in our DFT code, 4 runs (164 atoms): 608 to 1,750 s each on 16 vCPUs (AMD EPYC, Intel Xeon)."]}